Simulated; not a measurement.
{"formula": "Y4PuSe5", "space_group": "Immm", "property": "orbital make-up of the electronic states", "method": {"name": "r²SCAN, with Löwdin's projections of the states", "program": "our DFT code", "known_error": "In our tests on 61 crystals, our DFT code and VASP agreed within 0.05 eV on a centre and 1 point on a share nine times in ten, but another choice of orbitals often changes a share by 10 to 60% of itself, and typically moves a centre by 0.1 eV, or by 0.3 for an early metal's d and 0.7 for a metal's p."}, "notes": ["Our DFT code projects the states on free atoms' orbitals, made orthogonal by Löwdin's method, and our own script averages over energy, so counts and shares are approximate.", "A shell's centre is the mean energy of the middle 80% of its filled states, over all its element's atoms, and its marks are the means around their 10% and 90% points. Its count includes its share of the bonds, so a formally empty shell has one too.", "Energies are from the Fermi level, and states are counted down to −12 eV, or −17 for Y 4d, Pu 6d and Se 4p. A shell may have gaps between its marks, so its centre is a mean and needn't be a level. Weight in a distant band can pull a mark far out, and the centre too.", "In reality the 5f states of Pu are much changed by spin–orbit coupling and by correlation, which are left out, so their figures are only a rough guide.", "Densities of states are of both spins, and are converged to about 5%, except beside narrow peaks and in dips. Those at the Fermi level are averaged over about 0.1 eV, so beside a steep edge they take in its tail.", "The rest of the states lies in shells that aren't named, such as most elements' outer s, or in no orbital, as between the atoms. Most metals' empty p shells aren't projected on, so their neighbours' counts and shares take in part of that weight.", "The d shells of Y and Pu are wide enough to take in part of the neighbours' states, so their weight in the filled states and at the Fermi level can be too high.", "These states are calculated without spin–orbit coupling, which would split Se 4p.", "The remaining notes are on the crystal's structure and ground state.", "A partly filled 5f shell has several states in r²SCAN, and a calculation can end in one that is up to 0.1 eV per atom above the lowest, with another gap and another ranking of the magnetic orders. In our tests, r²SCAN's volumes for metals with moments on plutonium ran from 6% too small to 10% too large.", "The ground state's moments on plutonium are the spins alone, without the orbital moments that spin–orbit coupling brings. The real moments on plutonium, and their order, may be quite different, and in many such metals they vanish.", "DFT can miss strong correlation in the 5f bands of plutonium, so the real states at the Fermi level may be quite different.", "r²SCAN can give a metal moments that are too large, or that the real one lacks, and can choose the wrong order."], "values": {"filled_shells": {"Y 4d": {"electrons_per_atom": 2.1, "centre_eV": null, "lower_mark_eV": null, "upper_mark_eV": -0.3}, "Pu 6d": {"electrons_per_atom": 2.2, "centre_eV": null, "lower_mark_eV": null, "upper_mark_eV": -0.6}, "Pu 5f": {"electrons_per_atom": 5.7, "centre_eV": -0.85, "lower_mark_eV": -1.7, "upper_mark_eV": -0.3}, "Se 4p": {"electrons_per_atom": 4.5, "centre_eV": -5.14, "lower_mark_eV": -6.3, "upper_mark_eV": -4.2}}, "states_at_the_fermi_level_per_eV_per_atom": 0.54, "mean_states_per_eV_per_atom_in_ranges_from_the_fermi_level": {"−1.5 to 0 eV": 0.63, "−0.3 to 0 eV": 0.55, "0 to 0.3 eV": 0.58, "0 to 1.5 eV": 0.72}, "shares_at_the_fermi_level_percent": {"Y 4d": 54, "Pu 5f": 26, "Pu 6d": 7, "Se 4p": 7, "the rest": 5}, "states_at_the_fermi_level_per_eV_per_atom_of_its_element": {"Y 4d": 0.73, "Pu 6d": 0.4, "Pu 5f": 1.41, "Se 4p": 0.077}}, "structure": {"cell": {"a": 4.083, "b": 5.791, "c": 20.514}, "sites": [["Y", "4i", 0, 0, 0.2004], ["Y", "4i", 0, 0, 0.4015], ["Pu", "2a", 0, 0, 0], ["Se", "2d", 0.5, 0, 0.5], ["Se", "4j", 0.5, 0, 0.1029], ["Se", "4j", 0.5, 0, 0.3005]], "relaxed_in": "r²SCAN", "starting_structure": "a calculated one from the Alexandria database"}, "ground_state": {"method": "r²SCAN", "program": "our DFT code", "energy_above_hull_meV_per_atom": 1, "magnetic_order": "antiferromagnetic"}, "notes_on_the_results": {"notes": ["Part of Y 4d lies far down, among the s bands, which pull its lower mark down to −10.6 eV, and can pull its centre too, which comes out at −3.75 eV, so neither is given as a value.", "Part of Pu 6d lies far down, among the s bands, which pull its lower mark down to −14.5 eV, and can pull its centre too, which comes out at −5.08 eV, so neither is given as a value.", "Within 1.5 eV of the Fermi level the density of states, per eV and atom and averaged over about 0.1 eV, is highest (1.04) at −0.60 eV. It stays above half of that from −0.78 to −0.43 eV. Within 1.5 eV of the Fermi level it is lowest (0.23) at the lower end of that range."]}, "run_times": {"this_property": ["Our DFT code, r²SCAN single point with density of states (20 atoms, 324 k-points, 1,536-point k-mesh for the density of states, spin-polarised): 12 min on 16 vCPUs (Intel Xeon)."]}}